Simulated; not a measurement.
{"formula": "C15H12AgF3N4O3S", "space_group": "P-1", "property": "electric field gradients and quadrupole couplings", "method": {"name": "r²SCAN+rVV10", "program": "dft", "known_error": "In our tests on 74 crystals, 83 quadrupole couplings of various elements lay typically 10% from the measured ones, and within 25% four times in five, though small ones can be far off."}, "notes": ["The gradients are for atoms at rest. Vzz is the tensor's principal value of largest size. A coupling is the size of eQVzz/h, for the isotope's tabulated quadrupole moment Q (Stone, IAEA, INDC(NDS)-0833, 2021). A site's number counts its element's sites in the structure's order.", "Our tests had no ²H, and no ¹⁴N in a molecule. Where water or a CH₃, NH₃ or NH₄ group turns, a measured coupling is an average, and can be far smaller.", "The remaining notes are on the crystal's structure and ground state.", "r²SCAN+rVV10 puts Cu's and Ag's filled d levels too high, so such a compound's gap is typically 0.6 to 1.1 eV too narrow, and can close."], "caution": "Some of these results are doubtful; see the notes after them.", "structure": {"cell": {"a": 9.538, "b": 9.635, "c": 10.759, "alpha": 110.38, "beta": 110.33, "gamma": 91.51}, "sites": [["Ag", "2i", 0.145, 0.2696, 0.0117], ["C", "2i", 0.084, 0.942, 0.3105], ["C", "2i", 0.1065, 0.1838, 0.4995], ["C", "2i", 0.1471, 0.0406, 0.4555], ["C", "2i", 0.1656, 0.2769, 0.6427], ["C", "2i", 0.2206, 0.555, 0.4035], ["C", "2i", 0.2478, 0.9938, 0.558], ["C", "2i", 0.2544, 0.8916, 0.9874], ["C", "2i", 0.2389, 0.5855, 0.2912], ["C", "2i", 0.2666, 0.2309, 0.746], ["C", "2i", 0.3071, 0.0878, 0.7006], ["C", "2i", 0.3376, 0.6032, 0.5361], ["C", "2i", 0.3755, 0.6685, 0.3153], ["C", "2i", 0.4027, 0.2735, 0.3075], ["C", "2i", 0.4748, 0.6845, 0.5594], ["C", "2i", 0.4924, 0.7176, 0.4479], ["O", "2i", 0.1361, 0.6779, 0.7316], ["O", "2i", 0.1906, 0.6083, 0.9393], ["O", "2i", 0.3992, 0.6845, 0.8833], ["N", "2i", 0.0324, 0.8596, 0.1917], ["N", "2i", 0.1264, 0.5276, 0.155], ["N", "2i", 0.3009, 0.2409, 0.1995], ["N", "2i", 0.3191, 0.3206, 0.8896], ["H", "2i", 0.0282, 0.2202, 0.4209], ["H", "2i", 0.0199, 0.5036, 0.1505], ["H", "2i", 0.1152, 0.49, 0.3844], ["H", "2i", 0.1315, 0.5851, 0.0931], ["H", "2i", 0.1333, 0.3869, 0.6759], ["H", "2i", 0.278, 0.8831, 0.5243], ["H", "2i", 0.3249, 0.5789, 0.6227], ["H", "2i", 0.3089, 0.4304, 0.9133], ["H", "2i", 0.3843, 0.0506, 0.7788], ["H", "2i", 0.3884, 0.6932, 0.2285], ["H", "2i", 0.402, 0.2191, 0.5336], ["H", "2i", 0.4169, 0.303, 0.9555], ["S", "2i", 0.2438, 0.6954, 0.8715], ["F", "2i", 0.1159, 0.9247, 0.97], ["F", "2i", 0.3295, 0.9126, 0.1249], ["F", "2i", 0.3282, 0.9849, 0.9547]], "relaxed_in": "r²SCAN+rVV10", "starting_structure": "a measured one from the Crystallography Open Database"}, "values": {"sites": {"Ag": {"Vzz_1e21_V_per_m2": -13.0, "asymmetry": 0.4}, "C1": {"Vzz_1e21_V_per_m2": -3.86, "asymmetry": 0.09}, "C2": {"Vzz_1e21_V_per_m2": 3.36, "asymmetry": 0.28}, "C3": {"Vzz_1e21_V_per_m2": -1.55, "asymmetry": 0.63}, "C4": {"Vzz_1e21_V_per_m2": 1.96, "asymmetry": 0.32}, "C5": {"Vzz_1e21_V_per_m2": 2.14, "asymmetry": 0.28}, "C6": {"Vzz_1e21_V_per_m2": 3.28, "asymmetry": 0.25}, "C7": {"Vzz_1e21_V_per_m2": -3.72, "asymmetry": 0.03}, "C8": {"Vzz_1e21_V_per_m2": -3.09, "asymmetry": 0.88}, "C9": {"Vzz_1e21_V_per_m2": -3.04, "asymmetry": 0.97}, "C10": {"Vzz_1e21_V_per_m2": 2.06, "asymmetry": 0.29}, "C11": {"Vzz_1e21_V_per_m2": 3.47, "asymmetry": 0.29}, "C12": {"Vzz_1e21_V_per_m2": 2.05, "asymmetry": 0.28}, "C13": {"Vzz_1e21_V_per_m2": -3.86, "asymmetry": 0.09}, "C14": {"Vzz_1e21_V_per_m2": -1.61, "asymmetry": 0.5}, "C15": {"Vzz_1e21_V_per_m2": 3.26, "asymmetry": 0.24}, "O1": {"Vzz_1e21_V_per_m2": 11.6, "asymmetry": 0.3, "isotope": "17O", "quadrupole_coupling_size_MHz": 7.19, "highest_NQR_line_MHz": 2.12}, "O2": {"Vzz_1e21_V_per_m2": 12.1, "asymmetry": 0.29, "isotope": "17O", "quadrupole_coupling_size_MHz": 7.48, "highest_NQR_line_MHz": 2.21}, "O3": {"Vzz_1e21_V_per_m2": 11.7, "asymmetry": 0.29, "isotope": "17O", "quadrupole_coupling_size_MHz": 7.27, "highest_NQR_line_MHz": 2.15}, "N1": {"Vzz_1e21_V_per_m2": -5.19, "asymmetry": 0.51, "Vzz_axis": "towards a neighbouring C", "isotope": "14N", "quadrupole_coupling_size_MHz": 2.56, "highest_NQR_line_MHz": 2.25}, "N2": {"Vzz_1e21_V_per_m2": -6.5, "asymmetry": 0.37, "Vzz_axis": "at 74° to the line to its nearest atom, an H", "isotope": "14N", "quadrupole_coupling_size_MHz": 3.21, "highest_NQR_line_MHz": 2.7}, "N3": {"Vzz_1e21_V_per_m2": -5.37, "asymmetry": 0.46, "Vzz_axis": "towards a neighbouring C", "isotope": "14N", "quadrupole_coupling_size_MHz": 2.65, "highest_NQR_line_MHz": 2.29}, "N4": {"Vzz_1e21_V_per_m2": -6.78, "asymmetry": 0.39, "Vzz_axis": "at 77° to the line to its nearest atom, an H", "isotope": "14N", "quadrupole_coupling_size_MHz": 3.35, "highest_NQR_line_MHz": 2.84}, "H1": {"Vzz_1e21_V_per_m2": 2.74, "asymmetry": 0.07, "isotope": "2H", "quadrupole_coupling_size_MHz": 0.189, "highest_NQR_line_MHz": 0.145}, "H2": {"Vzz_1e21_V_per_m2": 3.31, "asymmetry": 0.17, "isotope": "2H", "quadrupole_coupling_size_MHz": 0.229, "highest_NQR_line_MHz": 0.181}, "H3": {"Vzz_1e21_V_per_m2": 2.78, "asymmetry": 0.08, "isotope": "2H", "quadrupole_coupling_size_MHz": 0.192, "highest_NQR_line_MHz": 0.148}, "H4": {"Vzz_1e21_V_per_m2": 3.39, "asymmetry": 0.17, "isotope": "2H", "quadrupole_coupling_size_MHz": 0.234, "highest_NQR_line_MHz": 0.186}, "H5": {"Vzz_1e21_V_per_m2": 2.86, "asymmetry": 0.08, "isotope": "2H", "quadrupole_coupling_size_MHz": 0.198, "highest_NQR_line_MHz": 0.152}, "H6": {"Vzz_1e21_V_per_m2": 2.86, "asymmetry": 0.07, "isotope": "2H", "quadrupole_coupling_size_MHz": 0.197, "highest_NQR_line_MHz": 0.151}, "H7": {"Vzz_1e21_V_per_m2": 2.85, "asymmetry": 0.06, "isotope": "2H", "quadrupole_coupling_size_MHz": 0.197, "highest_NQR_line_MHz": 0.151}, "H8": {"Vzz_1e21_V_per_m2": 3.43, "asymmetry": 0.17, "isotope": "2H", "quadrupole_coupling_size_MHz": 0.237, "highest_NQR_line_MHz": 0.188}, "H9": {"Vzz_1e21_V_per_m2": 2.88, "asymmetry": 0.08, "isotope": "2H", "quadrupole_coupling_size_MHz": 0.199, "highest_NQR_line_MHz": 0.154}, "H10": {"Vzz_1e21_V_per_m2": 2.86, "asymmetry": 0.08, "isotope": "2H", "quadrupole_coupling_size_MHz": 0.198, "highest_NQR_line_MHz": 0.152}, "H11": {"Vzz_1e21_V_per_m2": 2.87, "asymmetry": 0.06, "isotope": "2H", "quadrupole_coupling_size_MHz": 0.199, "highest_NQR_line_MHz": 0.152}, "H12": {"Vzz_1e21_V_per_m2": 3.26, "asymmetry": 0.16, "isotope": "2H", "quadrupole_coupling_size_MHz": 0.225, "highest_NQR_line_MHz": 0.178}, "S": {"Vzz_1e21_V_per_m2": -1.81, "asymmetry": 0.83, "isotope": "33S", "quadrupole_coupling_size_MHz": 3.04, "highest_NQR_line_MHz": 1.68}, "F1": {"Vzz_1e21_V_per_m2": 27.4, "asymmetry": 0.03}, "F2": {"Vzz_1e21_V_per_m2": 27.4, "asymmetry": 0.01}, "F3": {"Vzz_1e21_V_per_m2": 27.5, "asymmetry": 0.01}}}, "ground_state": {"method": "r²SCAN+rVV10", "program": "dft", "energy_above_hull_meV_per_atom": 295, "magnetic_order": "none"}, "notes_on_the_results": {"notes": ["By Löwdin's projections, N2's p orbital along the axis of Vzz holds 1.67 electrons, and the two across it 1.28 each on average; N3's p orbital along the axis of Vzz holds 1.47 electrons, and the two across it 1.19 each on average; N4's p orbital along the axis of Vzz holds 1.68 electrons, and the two across it 1.28 each on average. These counts move charge from anions to cations, so they compare only between sites with like neighbours, and to about 0.03 electron. In our tests such counts followed large changes of a gradient, but not always those of about 10%.", "Where the asymmetry is near 1, Vzz's sign and axis say little.", "The remaining notes are on the crystal's structure and ground state.", "The crystal's relaxation moved far from the starting structure.", "Its volume ends 9% smaller than in the measured structure from which it began. The calculation leaves out thermal and zero-point expansion."]}, "run_times": {"this_property": ["r²SCAN+rVV10 single point with electric field gradients (78 atoms, 48 k-points): 44 s on 16 vCPUs (AMD EPYC).", "r²SCAN+rVV10 single point (78 atoms, 48 k-points): 76 s on 16 vCPUs (AMD EPYC).", "Together these used 32 vCPU-minutes."]}}